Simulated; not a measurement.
{"formula": "Cu3AuZn6", "space_group": "P2_1/m", "property": "Mössbauer parameters", "of": {"nucleus": "197Au"}, "method": {"name": "r²SCAN", "program": "dft", "known_error": "Those of linear gold(I) were 11 to 38% too small, and those of square-planar gold(III) up to 1.9 mm/s off, most of all where the measured one is near zero."}, "notes": ["Spin–orbit coupling is left out, which can move the gradients at and beside Au. In our tests it moved some heavy elements' by next to nothing, and Bi's in Bi₂Se₃ by over half.", "Where the asymmetry is near 1, the signs and Vzz's axis say little."], "values": {"sites": {"Au": {"isomer_shift_mm_per_s": null, "quadrupole_splitting_mm_per_s": -0.35, "Vzz_1e21_V_per_m2": -2.98, "asymmetry": 0.84, "Vzz_axis": "towards a neighbouring Cu"}}}, "structure": {"cell": {"a": 7.146, "b": 4.272, "c": 9.352, "beta": 109.56}, "sites": [["Cu", "2e", 0.1031, 0.25, 0.2278], ["Cu", "2e", 0.2964, 0.25, 0.0314], ["Cu", "2e", 0.6987, 0.25, 0.6419], ["Au", "2e", 0.88, 0.25, 0.4224], ["Zn", "2e", 0.0852, 0.25, 0.7414], ["Zn", "2e", 0.3099, 0.25, 0.5215], ["Zn", "2e", 0.4827, 0.25, 0.3219], ["Zn", "2e", 0.5008, 0.25, 0.8355], ["Zn", "2e", 0.6945, 0.25, 0.1245], ["Zn", "2e", 0.8975, 0.25, 0.9351]], "relaxed_in": "r²SCAN", "starting_structure": "a calculated one from the Alexandria database"}, "ground_state": {"method": "r²SCAN", "program": "dft", "energy_above_hull_meV_per_atom": 36, "magnetic_order": "none"}, "notes_on_the_results": {"notes": ["The parameters are for atoms at rest. Velocities are for the γ ray of 77.3 keV. The splitting has the sign of eQVzz, for the ground level's tabulated quadrupole moment Q of +547 mb (Stone, IAEA, INDC(NDS)-0833, 2021).", "At Au the isomer shift comes out as +2.36 mm/s.", "At Au, a coarser mesh of k-points changes the quadrupole splitting by 0.04 mm/s.", "By Löwdin's projections in the DFT code, Au's d orbitals hold 9.77 electrons, and dxy + dx²−y² − (dxz + dyz)/2 − dz² is 0.00, with z along the axis of Vzz. These counts move charge from anions to cations, so they compare only between sites with like neighbours, and to about 0.03 electron. A positive imbalance makes Vzz more positive, but uneven p orbitals, which aren't counted, often outweigh it.", "The isomer shift is against a source in Pt, from the density at the nucleus by a straight line that is fitted to the measured shifts of 12 sites. It misses those by nearly a fifth of their range, so the shift isn't given as a value."]}, "run_times": {"this_property": ["r²SCAN single point with electric field gradients (20 atoms, 700 k-points): 43 s on 16 vCPUs (Intel Xeon).", "r²SCAN single point with electric field gradients on a coarser k-mesh as a check (20 atoms, 320 k-points): 2.1 min on 4 vCPUs (Intel Xeon).", "r²SCAN single point (20 atoms, 324 k-points): 70 s on 16 vCPUs (Intel Xeon).", "Together these used 38 vCPU-minutes."]}}